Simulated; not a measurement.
{"material": "Fd-3m YNi₂(110) on P2₁/m NbSe₃(001)", "family": "joints between two conductors", "design": {"substrate": "NbSe3", "film": "YNi2", "fit": 1}, "method": "One abrupt interface between two stoichiometric slabs in vacuum, at 0 K, with the film strained to the substrate. Indices are on the axes of each space group's standard setting. Each crystal was relaxed beforehand in r²SCAN+rVV10 in VASP. The learned potential PET-MAD ranked its faces and endings, and with D3 chose the arrangement, and but for magnetic metals and some other magnets set the film's thinning and inner displacements and each slab's far face, which DFT holds as they are. r²SCAN+rVV10 in our DFT code (PAW, 480 eV, dipole correction) relaxed up to 6 Å on each side of the interface, and the same atoms of each slab alone, for up to three pairs of endings. The values are those of the pair whose joined cell has the lowest energy in that DFT, once their unlike far faces are allowed for. The joined cells have the same atoms, and what one far face costs more than another is taken from single points of the same method, on slabs as wide as one repeat of the ending, which have those far faces, as the potential relaxed them, under the same top. A pair whose interface has other shares of the elements can't be compared in that way. It is placed by its work of separation less the cost of its two cuts, which is the potential's with the bare slabs' gain in DFT taken off, against a pair that differs from it in nothing else, and where two do, against the one that puts it further forward.", "check_against_measurements": {"summary": "The works were compared with published values for 30 pairs. The 6 pairs of solid elements, whose values rest on estimated surface energies, were 0.27 J/m² off (root mean square), but the 24 of a metal on a carbide, nitride or boride, mostly measured as liquid drops and then raised by 28% (the median by which the solid metals' calculated surface energies exceed their liquids' measured surface tensions), were 1.3 J/m² too high on average, and their differences hardly beat predicting none (1.15 against 1.26 J/m²). The work functions of 41 faces, nearly all of elements, were 0.31 eV off, and 0.11 eV too low on average. Works between other compounds, and the distance, are unchecked. About a fifth of the library was added after this comparison: most of its magnets, ordered alloys and semimetals, every crystal of over 24 atoms, and those with Pr, Nd or a noble gas.", "properties": {"work of separation": {"bar": "missed, with an error in a change of 1.18 J/m², against a bar of 0.45 and 1.44 for predicting no change", "least_change_taken_as_resolved": "1.45 J/m²"}, "contact potential": {"bar": "missed, with an error in a change of 0.41 eV, against a bar of 0.30 and 0.82 for predicting no change", "least_change_taken_as_resolved": "0.45 eV"}}}, "warnings": ["Nothing tests how far the two crystals would react in time, or whether this interface could be grown. Other faces, endings or oxygen contents can give very different values."], "caution": "Some of these results are doubtful; see the notes after them.", "substrate": {"formula": "NbSe3", "space_group": "P2_1/m", "lattice_lengths_A": [10.082, 3.496, 15.575], "face": "(001)", "cells_in_the_ending": 1, "outer_planes_before_relaxing": "Se, Se₂ at 0.5 Å, Nb at 1.0 Å, Nb at 2.3 Å", "on_the_relaxed_bare_face": "each element's outermost atom lies at a depth of 0.0 Å for Se and 1.4 Å for Nb", "bare_work_function_eV": 5.34}, "film": {"formula": "YNi2", "space_group": "Fd-3m", "lattice_lengths_A": [7.101, 7.101, 7.101], "face": "(110)", "cells_in_the_ending": 1, "outer_planes_before_relaxing": "Ni₂, Y₂Ni₂ at 1.3 Å, Ni₂ at 2.5 Å", "on_the_relaxed_bare_face": "each element's outermost atom lies at a depth of 0.0 Å for Ni and 0.7 Å for Y", "note": "The lattice lengths are the unstrained crystal's, and the bare levels the strained film's.", "bare_work_function_eV": 4.07}, "fit": "2 cells of YNi₂(110) on 2 of NbSe₃(001), with [001] along [010], in 70.5 Å² and 108 atoms; the film is strained by +0.4% and −1.5% in the plane and +0.7% along its normal", "values": {"work_of_separation_J_per_m2": 2.31, "shortest_distance_across_A": 2.25, "contact_potential_eV": -1.27}, "standard_errors": {}, "definitions": {"work_of_separation_J_per_m2": "The energy to part the interface into two relaxed slabs, with the film still strained.", "shortest_distance_across_A": "The shortest distance between an atom of the substrate and one of the film.", "contact_potential_eV": "The film's work function less the substrate's, on the bare faces that join."}, "search": ["the learned potential PET-MAD, with D3's dispersion, relaxed 48 placings of 6 pairs of endings, and has a work of separation of 2.63 J/m² for this one", "NbSe₃ ends, before relaxing and in one cell of its face, in Se, Se₂ at 0.5 Å, Nb at 1.0 Å, Nb at 2.3 Å", "YNi₂ ends, before relaxing and in one cell of its face, in Ni₂, Y₂Ni₂ at 1.3 Å, Ni₂ at 2.5 Å"], "other_endings": ["in the same DFT with NbSe₃ ending in Se₃, Nb at 0.8 Å, Nb at 2.0 Å, Se₃ at 2.6 Å, which ranks 0.13 J/m² behind: contact potential −0.77 eV and work of separation 2.37 J/m², with a bare work function of 4.85 eV for NbSe₃ and Ni–Se nearest across (its joined cell's furthest atom, of Se, moved 1.34 Å; less sure, for a rearranged joined cell, a rearranged bare slab and the start of a reaction or of mixing)", "in the same DFT with YNi₂ ending in Ni, Y₂Ni₂ at 1.3 Å, Ni₂ at 2.5 Å (the cut goes through a plane of Ni₂, and leaves it partly filled, with Ni), which ranks 0.16 J/m² behind: contact potential −1.55 eV and work of separation 2.12 J/m², with a bare work function of 3.79 eV for YNi₂ and Ni–Se nearest across (its joined cell's furthest atom, of Y, moved 1.00 Å)"], "bonding": "shortest distance across 2.25 Å (Ni–Se, the film's atom first); contacts within 1.17 times their covalent radii and 0.7 Å of both atoms' shortest: Ni–Se 14.2 per nm² at 2.25–2.85 Å, Ni–Nb 2.8 per nm² at 2.74–2.75 Å, Y–Se 5.7 per nm² at 2.79–2.93 Å", "structure": {"cell_A": [[6.992, 0.0, 0.0], [0.0, 10.082, 0.0], [0.0, 0.0, 40.32]], "symbols": "Se Se Se Nb Nb Se Se Se Se Se Se Nb Nb Se Se Se Se Se Se Nb Nb Se Se Se Se Se Se Nb Nb Se Se Se Se Se Se Nb Nb Se Se Se Se Se Se Nb Nb Se Se Se Y Y Ni Ni Ni Ni Y Y Ni Ni Ni Ni Y Y Ni Ni Ni Ni Y Y Ni Ni Ni Ni Y Y Ni Ni Ni Ni Y Y Ni Ni Ni Ni Y Y Ni Ni Ni Ni Y Y Ni Ni Ni Ni Y Y Ni Ni Ni Ni Y Y Ni Ni Ni Ni", "substrate_atoms": 48, "positions_from_the_learned_potential_A": [[2.62, 0.15, 7.44], [0.88, 3.09, 7.71], [2.62, 6.8, 7.65], [0.88, 8.57, 8.46], [2.62, 2.07, 9.44], [0.87, 4.03, 9.85], [2.62, 7.43, 10.09], [0.88, 0.34, 10.34], [2.62, 2.26, 12.16], [2.62, 8.71, 12.57], [0.87, 5.86, 12.73], [0.87, 0.52, 13.19], [2.62, 6.75, 14.5], [2.62, 1.4, 14.95], [0.87, 4.78, 14.96], [0.87, 8.59, 15.25], [2.59, 6.84, 17.29], [2.63, 0.46, 17.34], [0.96, 3.71, 17.42], [0.74, 8.7, 17.98], [2.67, 4.68, 19.13], [2.6, 9.47, 19.76], [0.81, 6.57, 20.16], [1.28, 2.97, 20.55], [6.12, 0.15, 7.44], [4.37, 3.09, 7.71], [6.12, 6.8, 7.65], [4.37, 8.57, 8.46], [6.12, 2.07, 9.44], [4.37, 4.03, 9.85], [6.12, 7.43, 10.09], [4.37, 0.34, 10.34], [6.12, 2.26, 12.16], [6.12, 8.71, 12.57], [4.37, 5.86, 12.73], [4.37, 0.52, 13.19], [6.12, 6.75, 14.5], [6.12, 1.4, 14.95], [4.37, 4.78, 14.96], [4.37, 8.59, 15.25], [6.15, 6.74, 17.27], [6.12, 0.56, 17.3], [4.43, 3.89, 17.39], [4.48, 8.68, 17.96], [6.33, 4.63, 19.11], [6.06, 9.63, 19.82], [4.37, 6.5, 19.95], [4.67, 2.88, 20.12], [5.67, 0.95, 32.88], [3.49, 3.47, 32.88], [1.09, 4.72, 32.48], [1.09, 2.2, 32.48], [6.23, 3.46, 31.58], [2.94, 0.94, 31.58], [1.98, 3.46, 30.2], [0.19, 0.94, 30.19], [4.58, 2.2, 30.33], [4.58, 4.73, 30.33], [2.86, 0.94, 29.0], [6.31, 3.47, 29.0], [5.46, 0.94, 27.74], [3.71, 3.47, 27.74], [1.09, 4.72, 27.74], [1.09, 2.2, 27.74], [6.32, 3.46, 26.53], [2.83, 0.94, 26.49], [1.95, 3.46, 25.25], [0.15, 0.93, 25.21], [4.57, 2.21, 25.24], [4.58, 4.72, 25.25], [2.92, 0.97, 23.95], [6.24, 3.47, 24.05], [5.59, 0.94, 22.33], [3.52, 3.51, 22.56], [1.07, 4.73, 22.9], [1.04, 2.21, 22.88], [6.32, 3.54, 21.65], [2.57, 0.9, 21.52], [5.67, 5.99, 32.88], [3.49, 8.51, 32.88], [1.09, 9.76, 32.48], [1.09, 7.24, 32.48], [6.23, 8.5, 31.58], [2.94, 5.98, 31.58], [1.98, 8.51, 30.2], [0.19, 5.98, 30.19], [4.58, 7.24, 30.33], [4.58, 9.77, 30.33], [2.86, 5.99, 29.0], [6.31, 8.51, 29.0], [5.46, 5.99, 27.74], [3.71, 8.51, 27.74], [1.09, 9.77, 27.74], [1.09, 7.24, 27.74], [6.33, 8.51, 26.52], [2.83, 5.99, 26.5], [2.04, 8.51, 25.2], [0.18, 6.0, 25.22], [4.59, 7.24, 25.23], [4.59, 9.77, 25.19], [2.94, 5.98, 23.99], [6.28, 8.49, 24.04], [5.64, 5.99, 22.42], [3.58, 8.49, 22.28], [1.1, 9.76, 22.96], [1.14, 7.23, 22.92], [6.55, 8.46, 21.68], [2.68, 5.98, 21.53]], "relaxed_positions_A": [[2.62, 0.15, 7.44], [0.88, 3.09, 7.71], [2.62, 6.8, 7.65], [0.88, 8.57, 8.46], [2.62, 2.07, 9.44], [0.87, 4.03, 9.85], [2.62, 7.43, 10.09], [0.88, 0.34, 10.34], [2.62, 2.26, 12.16], [2.62, 8.71, 12.57], [0.87, 5.86, 12.73], [0.87, 0.52, 13.19], [2.62, 6.75, 14.5], [2.62, 1.4, 14.95], [0.87, 4.78, 14.96], [0.87, 8.59, 15.25], [2.59, 6.84, 17.29], [2.62, 0.48, 17.4], [0.95, 3.72, 17.46], [0.73, 8.68, 18.0], [2.67, 4.7, 19.14], [2.59, 9.51, 19.77], [0.79, 6.6, 20.13], [1.29, 3.03, 20.57], [6.12, 0.15, 7.44], [4.37, 3.09, 7.71], [6.12, 6.8, 7.65], [4.37, 8.57, 8.46], [6.12, 2.07, 9.44], [4.37, 4.03, 9.85], [6.12, 7.43, 10.09], [4.37, 0.34, 10.34], [6.12, 2.26, 12.16], [6.12, 8.71, 12.57], [4.37, 5.86, 12.73], [4.37, 0.52, 13.19], [6.12, 6.75, 14.5], [6.12, 1.4, 14.95], [4.37, 4.78, 14.96], [4.37, 8.59, 15.25], [6.13, 6.73, 17.27], [6.11, 0.59, 17.34], [4.41, 3.88, 17.4], [4.46, 8.65, 17.96], [6.3, 4.65, 19.13], [6.02, 9.63, 19.83], [4.37, 6.55, 19.96], [4.67, 2.84, 20.13], [5.69, 0.95, 32.9], [3.51, 3.47, 32.9], [1.1, 4.73, 32.5], [1.1, 2.2, 32.5], [6.24, 3.46, 31.6], [2.95, 0.95, 31.6], [1.99, 3.47, 30.22], [0.21, 0.95, 30.22], [4.6, 2.21, 30.35], [4.6, 4.73, 30.35], [2.88, 0.95, 29.02], [6.32, 3.47, 29.02], [5.47, 0.95, 27.76], [3.72, 3.47, 27.76], [1.1, 4.73, 27.76], [1.1, 2.21, 27.76], [6.33, 3.47, 26.53], [2.85, 0.95, 26.5], [1.96, 3.46, 25.26], [0.15, 0.93, 25.22], [4.59, 2.21, 25.23], [4.59, 4.72, 25.26], [2.94, 0.98, 23.97], [6.27, 3.48, 24.06], [5.6, 0.94, 22.36], [3.57, 3.54, 22.6], [1.09, 4.73, 22.84], [1.07, 2.2, 22.89], [6.31, 3.56, 21.65], [2.62, 0.92, 21.54], [5.69, 5.99, 32.9], [3.51, 8.51, 32.9], [1.1, 9.77, 32.5], [1.1, 7.25, 32.5], [6.24, 8.51, 31.6], [2.95, 5.99, 31.6], [1.99, 8.51, 30.22], [0.21, 5.99, 30.22], [4.6, 7.25, 30.35], [4.6, 9.77, 30.35], [2.88, 5.99, 29.02], [6.32, 8.51, 29.02], [5.47, 5.99, 27.76], [3.72, 8.51, 27.76], [1.1, 9.77, 27.76], [1.1, 7.25, 27.76], [6.34, 8.51, 26.52], [2.85, 5.98, 26.51], [2.06, 8.51, 25.22], [0.19, 5.99, 25.22], [4.6, 7.25, 25.21], [4.59, 9.77, 25.2], [2.94, 5.98, 24.01], [6.29, 8.51, 24.01], [5.66, 6.03, 22.42], [3.6, 8.51, 22.32], [1.13, 9.78, 22.99], [1.17, 7.26, 22.98], [6.67, 8.46, 21.64], [2.67, 6.02, 21.54]], "largest_force_eV_per_A": 0.022}, "notes_on_the_results": {"warnings": ["The pairs of endings don't all have the same shares of the elements at their interfaces. Between those that differ, the true order depends on the elements' chemical potentials, which the ranking leaves out.", "The comparison with measurements ranked the pairs of endings by their works of separation less the learned potential's costs of cutting their faces, and wasn't repeated with this ranking."]}, "run_times": ["structure search with the learned potential PET-MAD and D3 (108 atoms): 285 s on 16 vCPUs (AMD EPYC).", "r²SCAN+rVV10 relaxation of a slab in our DFT code, 7 runs (48 to 108 atoms): 43 to 416 s each on 16 vCPUs (AMD EPYC).", "r²SCAN+rVV10 single point of a slab in our DFT code, 7 runs (48 to 108 atoms): 53 to 470 s each on 16 vCPUs (AMD EPYC, Intel Xeon).", "r²SCAN+rVV10 single points of two or three slabs that differ in their far faces, for the ranking, in our DFT code (24 to 48 atoms): 374 s on 16 vCPUs (Intel Xeon)."]}